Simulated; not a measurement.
{"formula": "Y2Ir4Ga3Ge", "space_group": "P-4m2", "property": "plasma frequency and Fermi velocity", "method": {"name": "r²SCAN", "program": "The DFT code and BoltzTraP2 26.3.1", "known_error": "In our tests on 28 metals, its plasma frequencies missed the measured ones by 13% in the median and were mostly too high, most of all in the magnets Fe and FeSn, at 1.7 and 2.6 times the measured."}, "notes": ["BoltzTraP2 interpolated the bands from 720 irreducible k-points. The sums over the Fermi surface are at 300 K, without spin–orbit coupling. The plasma frequency is Drude's, unscreened. All electrons are taken to have one mean free path λ, which isn't calculated. Correlations that make electrons heavier are left out."], "values": {"plasma_frequency_eV": 4.1, "rms_fermi_velocity_1e5_m_per_s": 4.88, "resistivity_times_mean_free_path_1e-16_ohm_m2": 15.3, "lowest_plasma_frequency_eV": 3.08, "highest_plasma_frequency_eV": 4.53, "resistivity_times_mean_free_path_along_best_axis_1e-16_ohm_m2": 12.5, "resistivity_times_mean_free_path_along_worst_axis_1e-16_ohm_m2": 27.7}, "structure": {"cell": {"a": 4.255, "c": 9.908}, "sites": [["Y", "2g", 0, 0.5, 0.2364], ["Ir", "1a", 0, 0, 0], ["Ir", "1b", 0.5, 0.5, 0], ["Ir", "2g", 0, 0.5, 0.6269], ["Ga", "1c", 0.5, 0.5, 0.5], ["Ga", "2g", 0, 0.5, 0.8719], ["Ge", "1d", 0, 0, 0.5]], "relaxed_in": "r²SCAN", "starting_structure": "a calculated one from the Alexandria database"}, "ground_state": {"method": "r²SCAN", "program": "dft", "energy_above_hull_meV_per_atom": 39, "magnetic_order": "none"}, "notes_on_the_results": {"notes": ["The plasma frequency is 4.53 eV in the ab plane and 3.08 along c, with a root mean square of 4.10. On their own k-mesh, these sums have 0.49 states per eV and atom at the Fermi level.", "The resistivity times λ is 12.5 × 10⁻¹⁶ Ω m² in the ab plane and 27.7 along c, with a harmonic mean of 15.3."]}, "run_times": {"this_property": ["r²SCAN single point with band energies (10 atoms, 256 k-points, bands at 50 k-points): 26 s on 4 vCPUs (AMD EPYC).", "r²SCAN single point with band energies, 6 runs (10 atoms, 256 k-points): from 16 s (bands at 126 k-points) to 27 s (bands at 720 k-points) on 16 vCPUs (AMD EPYC), summing to 2.3 min.", "BoltzTraP2, band interpolation and Boltzmann transport, 4 runs (10 atoms, 9 bands): from 4 s (50 irreducible k-points) to 8 s (720 irreducible k-points) on 4 vCPUs (AMD EPYC), summing to 21 s.", "Together these used 40 vCPU-minutes."]}}